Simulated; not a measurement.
{"material": "Pm-3m TiRe(110) on Cmcm Pd₃S(001)", "family": "joints between two conductors", "design": {"substrate": "Pd3S", "film": "TiRe", "fit": 1}, "method": "One abrupt interface between two stoichiometric slabs in vacuum, at 0 K, with the film strained to the substrate. Indices are on the axes of each space group's standard setting. Each crystal was relaxed beforehand in r²SCAN+rVV10 in VASP. The learned potential PET-MAD ranked its faces and endings, and with D3 chose the arrangement, and but for magnetic metals and some other magnets set the film's thinning and inner displacements and each slab's far face, which DFT holds as they are. r²SCAN+rVV10 in our DFT code (PAW, 480 eV, dipole correction) relaxed up to 6 Å on each side of the interface, and the same atoms of each slab alone, for up to three pairs of endings. The values are those of the pair with the highest work of separation less the cost of its two cuts, which is the potential's less what the bare slabs gain in DFT.", "check_against_measurements": {"summary": "The works were compared with published values for 30 pairs. The 6 pairs of solid elements, whose values rest on estimated surface energies, were 0.27 J/m² off (root mean square), but the 24 of a metal on a carbide, nitride or boride, mostly measured as liquid drops and then raised by 28% (the median by which the solid metals' calculated surface energies exceed their liquids' measured surface tensions), were 1.3 J/m² too high on average, and their differences hardly beat predicting none (1.15 against 1.26 J/m²). The work functions of 41 faces, nearly all of elements, were 0.31 eV off, and 0.11 eV too low on average. Works between other compounds, and the distance, are unchecked. About a fifth of the library was added after this comparison: most of its magnets, ordered alloys and semimetals, every crystal of over 24 atoms, and those with Pr, Nd or a noble gas.", "properties": {"work of separation": {"bar": "missed, with an error in a change of 1.18 J/m², against a bar of 0.45 and 1.44 for predicting no change", "least_change_taken_as_resolved": "1.45 J/m²"}, "contact potential": {"bar": "missed, with an error in a change of 0.41 eV, against a bar of 0.30 and 0.82 for predicting no change", "least_change_taken_as_resolved": "0.45 eV"}}}, "warnings": ["Nothing tests how far the two crystals would react in time, or whether this interface could be grown. Other faces, endings or oxygen contents can give very different values."], "caution": "Some of these results are doubtful; see the notes after them.", "substrate": {"formula": "Pd3S", "space_group": "Cmcm", "lattice_lengths_A": [7.367, 5.358, 6.299], "face": "(001)", "cells_in_the_ending": 1, "outer_planes_before_relaxing": "Pd₂S, Pd at 1.6 Å", "on_the_relaxed_bare_face": "each element's outermost atom lies at a depth of 0.0 Å for S and 0.4 Å for Pd", "bare_work_function_eV": 5.43}, "film": {"formula": "TiRe", "space_group": "Pm-3m", "lattice_lengths_A": [3.097, 3.097, 3.097], "face": "(110)", "cells_in_the_ending": 1, "outer_planes_before_relaxing": "TiRe, TiRe at 2.2 Å", "on_the_relaxed_bare_face": "each element's outermost atom lies at a depth of 0.0 Å for Re and 0.0 Å for Ti", "note": "The lattice lengths are the unstrained crystal's, and the bare levels the strained film's.", "bare_work_function_eV": 4.83}, "fit": "3 cells of TiRe(110) on 2 of Pd₃S(001), with [1-11] along [010], in 39.5 Å² and 68 atoms; the film is strained by −0.1% and −2.9% in the plane and +1.8% along its normal", "values": {"work_of_separation_J_per_m2": 4.15, "shortest_distance_across_A": 2.27, "contact_potential_eV": -0.6}, "standard_errors": {}, "definitions": {"work_of_separation_J_per_m2": "The energy to part the interface into two relaxed slabs, with the film still strained.", "shortest_distance_across_A": "The shortest distance between an atom of the substrate and one of the film.", "contact_potential_eV": "The film's work function less the substrate's, on the bare faces that join."}, "search": ["the learned potential PET-MAD, with D3's dispersion, relaxed 32 placings of 2 pairs of endings, and has a work of separation of 4.55 J/m² for this one", "Pd₃S ends, before relaxing and in one cell of its face, in Pd₂S, Pd at 1.6 Å", "TiRe ends, before relaxing and in one cell of its face, in TiRe, TiRe at 2.2 Å"], "other_endings": ["in the same DFT with Pd₃S ending in Pd, Pd₂S at 1.6 Å, which ranks 0.31 J/m² behind: contact potential −0.36 eV and work of separation 3.83 J/m², with a bare work function of 5.19 eV for Pd₃S and Ti–S nearest across (its joined cell's furthest atom, of Pd, moved 1.81 Å; less sure, for a rearranged joined cell and a rearranged bare slab)"], "bonding": "shortest distance across 2.27 Å (Re–S, the film's atom first); contacts within 1.17 times their covalent radii and 0.7 Å of both atoms' shortest: Re–S 10.1 per nm² at 2.27–2.37 Å, Ti–S 7.6 per nm² at 2.61–2.89 Å, Ti–Pd 20.3 per nm² at 2.64–3.32 Å, Re–Pd 12.7 per nm² at 2.66–2.98 Å", "structure": {"cell_A": [[-3.152, 4.333, 0.0], [-5.957, -4.333, 0.0], [0.0, 0.0, 38.4]], "symbols": "Pd Pd Pd S Pd Pd Pd S Pd Pd Pd S Pd Pd Pd S Pd Pd Pd S Pd Pd Pd S Pd Pd Pd S Pd Pd Pd S Ti Re Ti Re Ti Re Ti Re Ti Re Ti Re Ti Re Ti Re Ti Re Ti Re Ti Re Ti Re Ti Re Ti Re Ti Re Ti Re Ti Re Ti Re", "substrate_atoms": 32, "positions_from_the_learned_potential_A": [[-4.46, -0.12, 7.16], [-3.17, 1.92, 8.63], [-6.8, -0.72, 8.63], [-6.92, -3.0, 8.48], [-4.54, -0.01, 10.13], [-5.89, -1.98, 11.7], [-2.25, 0.66, 11.7], [-8.11, -1.36, 11.71], [-4.55, -0.0, 13.26], [-3.2, 2.01, 14.87], [-6.89, -0.64, 14.98], [-6.95, -2.91, 14.75], [-4.47, -0.02, 16.32], [-6.72, -0.43, 17.86], [-2.17, 1.5, 17.76], [-3.43, 3.46, 18.41], [-9.02, -0.12, 7.16], [-4.57, -2.41, 8.63], [-2.25, -0.72, 8.63], [-5.52, 1.33, 8.48], [-9.1, -0.01, 10.13], [-4.49, 2.35, 11.7], [-6.81, 0.66, 11.7], [-3.56, -1.36, 11.71], [0.0, 0.0, 13.26], [-4.63, -2.36, 14.85], [-2.29, -0.66, 14.73], [-5.54, 1.37, 14.83], [-0.18, 0.11, 16.41], [-5.2, 1.87, 18.03], [-4.92, -2.41, 17.94], [-3.52, -0.52, 18.33], [-6.53, -0.41, 31.24], [-2.04, 1.75, 31.15], [-6.48, -2.58, 29.0], [-8.05, -0.41, 29.06], [-6.54, -0.41, 26.82], [-2.04, 1.75, 26.81], [-6.48, -2.58, 24.59], [-8.06, -0.41, 24.6], [-6.53, -0.41, 22.43], [-2.02, 1.75, 22.35], [-6.49, -2.55, 20.13], [-8.04, -0.39, 20.18], [-3.61, 3.92, 31.24], [-5.08, 1.75, 31.15], [-3.56, 1.75, 29.0], [-1.98, -0.41, 29.06], [-3.62, 3.92, 26.82], [-5.08, 1.75, 26.81], [-3.56, 1.75, 24.59], [-1.98, -0.41, 24.59], [-3.61, 3.92, 22.4], [-5.08, 1.75, 22.37], [-3.54, 1.72, 20.26], [-1.96, -0.42, 20.07], [-3.5, -0.41, 31.24], [-4.96, -2.58, 31.15], [-6.59, 1.75, 29.0], [-5.02, -0.41, 29.06], [-3.5, -0.41, 26.82], [-4.96, -2.58, 26.81], [-6.59, 1.75, 24.6], [-5.02, -0.41, 24.6], [-3.5, -0.42, 22.4], [-4.97, -2.58, 22.35], [-6.61, 1.75, 20.23], [-5.03, -0.39, 20.08]], "relaxed_positions_A": [[-4.46, -0.12, 7.16], [-3.17, 1.92, 8.63], [-6.8, -0.72, 8.63], [-6.92, -3.0, 8.48], [-4.54, -0.01, 10.13], [-5.89, -1.98, 11.7], [-2.25, 0.66, 11.7], [-8.11, -1.36, 11.71], [-4.55, 0.0, 13.26], [-3.21, 2.04, 14.89], [-6.87, -0.61, 14.95], [-6.96, -2.91, 14.76], [-4.48, 0.04, 16.34], [-6.75, -0.32, 17.86], [-2.07, 1.58, 17.97], [-3.53, 3.52, 18.44], [-9.02, -0.12, 7.16], [-4.57, -2.41, 8.63], [-2.25, -0.72, 8.63], [-5.52, 1.33, 8.48], [-9.1, -0.01, 10.13], [-4.49, 2.35, 11.7], [-6.81, 0.66, 11.7], [-3.56, -1.36, 11.71], [0.0, 0.0, 13.26], [-4.65, -2.35, 14.9], [-2.29, -0.64, 14.77], [-5.54, 1.39, 14.8], [-0.15, 0.1, 16.43], [-5.25, 1.95, 17.98], [-5.02, -2.35, 17.96], [-3.57, -0.46, 18.37], [-6.57, -0.49, 31.27], [-2.07, 1.68, 31.19], [-6.51, -2.65, 29.03], [-8.09, -0.49, 29.1], [-6.57, -0.49, 26.86], [-2.07, 1.68, 26.85], [-6.52, -2.66, 24.62], [-8.09, -0.49, 24.63], [-6.57, -0.5, 22.45], [-2.07, 1.66, 22.37], [-6.5, -2.67, 20.19], [-8.04, -0.52, 20.17], [-3.65, 3.85, 31.27], [-5.11, 1.68, 31.19], [-3.59, 1.68, 29.03], [-2.02, -0.49, 29.1], [-3.65, 3.85, 26.86], [-5.11, 1.68, 26.85], [-3.59, 1.68, 24.62], [-2.02, -0.49, 24.63], [-3.65, 3.83, 22.43], [-5.12, 1.67, 22.37], [-3.61, 1.64, 20.24], [-2.01, -0.5, 20.11], [-3.53, -0.49, 31.27], [-4.99, -2.66, 31.19], [-6.63, 1.68, 29.03], [-5.05, -0.49, 29.1], [-3.54, -0.49, 26.86], [-5.0, -2.65, 26.85], [-6.63, 1.68, 24.62], [-5.05, -0.49, 24.63], [-3.54, -0.5, 22.42], [-5.0, -2.66, 22.37], [-6.65, 1.63, 20.2], [-5.11, -0.49, 20.1]], "largest_force_eV_per_A": 0.034}, "notes_on_the_results": {"warnings": ["The joined cell has rearranged, moving an atom of Pd in Pd₃S by 1.9 Å, and another search could end elsewhere.", "The crystals have begun to react or mix, and the values include that. These atoms have lost at least half of their shortest bonds to their own crystal, and are bonded to the other: 1 Pd of Pd₃S (from S to Re) and 1 Pd of Pd₃S (from S to Ti)."]}, "run_times": ["structure search with the learned potential PET-MAD and D3 (68 atoms): 167 s on 16 vCPUs (Intel Xeon).", "r²SCAN+rVV10 relaxation of a slab in our DFT code, 5 runs (32 to 68 atoms): 52 to 320 s each on 16 vCPUs (Intel Xeon).", "r²SCAN+rVV10 single point of a slab in our DFT code, 5 runs (32 to 68 atoms): 45 to 193 s each on 16 vCPUs (Intel Xeon)."]}